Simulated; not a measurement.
{"formula": "Te", "space_group": "R-3", "property": "point defect", "of": {"defect": "Sb on Te's site"}, "method": {"name": "DD-RSH-CAM supercell at one k-point, with the atoms held where r²SCAN+rVV10 left them after a search in PBEsol, and corrected for its size", "program": "VASP 6.6.1, with our DFT code for the band gap and the permittivities, and pydefect 0.10.1 for the correction", "known_error": "Four deep acceptors' levels were 0.4 to 1.2 eV deeper than measured."}, "notes": ["Charges from +1 to −1 were calculated, in a supercell of 48 atoms whose images lie 12.2 Å apart. There, at one mean-value k-point, away from Γ, VASP relaxed ten defect structures with PBEsol, and then, with r²SCAN+rVV10, the best at each charge that the defect held. A relaxation stops, often at its first step in the second functional, once it is predicted to gain under 4 meV more in the first or 8 meV in the second, and that gain is counted. One that runs out of steps may have up to 50 meV left. The size correction (after Kumagai and Oba) uses a static permittivity of 20 to 68 by axis.", "Only the nearest neighbours are listed, so longer bonds may be left out.", "A shallow level's depth isn't the hybrid's own, since the model takes its mass and permittivity from the study in r²SCAN.", "The remaining notes are on the crystal's structure and ground state.", "Without spin–orbit coupling, a narrow gap in r²SCAN+rVV10 of a compound of Sb, Te, Hg or Tl can be too wide as well as too narrow."], "structure": {"cell": {"a": 12.228, "c": 4.813}, "sites": [["Te", "18f", 0.0377, 0.2191, 0.1476]], "relaxed_in": "r²SCAN+rVV10", "starting_structure": "a calculated one from the Alexandria database"}, "values": {"host_band_gap_eV": 0.7, "stable_charges": [0, -1], "transition_levels": [{"charges": "0/-1", "above_valence_band_eV": 0.0, "below_conduction_band_eV": 0.7, "kind": "shallow acceptor"}]}, "ground_state": {"method": "r²SCAN+rVV10", "program": "our DFT code", "energy_above_hull_meV_per_atom": 27, "magnetic_order": "none"}, "notes_on_the_results": {"notes": ["VASP then ran DD-RSH-CAM on two of the defect's structures and on the perfect cell, with the atoms held. Those are the states that were stable in r²SCAN or might become so, and the hybrid hasn't tested any other charge. The valence-band top is the perfect cell's highest level, moved by r²SCAN's step from its k-point to the true top, and the gap of 0.7 eV is DD-RSH-CAM's by our DFT code. These values leave out spin–orbit coupling, which narrows the ground state's gap by 0.02 eV. DD-RSH-CAM's share of exact exchange falls from 100% at short range to 3% at long range, which is the inverse of the crystal's electronic permittivity, and is half way between at 0.4 Å.", "As the Fermi level rises through the gap, the defect's charge goes from 0 to −1. (0/−1) is shallow: no deeper state of its hole was found, and a hydrogen-like model with a calculated band mass of 0.22 free-electron masses binds it by under 0.01 eV. No positive state was found to be stable in the gap (though the crossing (+1/−1) lies only 0.07 eV inside the valence band).", "Counting from the valence-band top, the study from r²SCAN+rVV10's energies, in HSE06's gap of 0.9 eV, has (+1/−1) at 0.06 eV. That puts (+1/−1) 0.83 eV below HSE06's conduction-band bottom.", "At a charge of −1, it has 5 Te at 2.85 to 3.40 Å, where Te had 5 Te at 2.86 to 3.48 Å.", "The remaining notes are on the crystal's structure and ground state.", "The crystal lies 27 meV per atom above another structure of this formula, a measured one (COD 9008580) in space group P3_221, whose strongest bonds, judged by their lengths, form chains."]}, "run_times": {"this_property": ["Our DFT code, r²SCAN DFPT permittivity and Born charges with their ground state (6 atoms, 200 k-points, 2,048-point k-mesh for the density and further k-points of its own for the field's response): 1.8 min on 16 vCPUs (AMD EPYC).", "Our DFT code, RPA@r²SCAN dielectric matrix at one q-point with its ground state (6 atoms, 2 k-points, 867 empty bands, 150 eV screening cutoff): 12 s on 16 vCPUs (AMD EPYC).", "Our DFT code, DD-RSH-CAM single point (6 atoms, 112 k-points): 57 s on 16 vCPUs (AMD EPYC).", "Our DFT code, DD-RSH-CAM's screened stand-in single point with band energies (6 atoms, 112 k-points, bands at 12 k-points): 3.1 min on 16 vCPUs (AMD EPYC).", "Our DFT code, r²SCAN single point, 2 runs (6 atoms): 6 s (54 k-points) and 9 s (200 k-points) on 4 vCPUs (AMD EPYC).", "Our DFT code, r²SCAN single point with band energies, 6 runs (6 atoms, 112 k-points): from 7 s (bands at 23 k-points) to 18 s (bands at 135 k-points) on 4 vCPUs (AMD EPYC), summing to 63 s.", "Our DFT code, HSE06 single point with band energies (6 atoms, 112 k-points, bands at 12 k-points): 2.9 min on 16 vCPUs (AMD EPYC).", "Our DFT code, r²SCAN single point with band energies (6 atoms, 112 k-points, bands at 4 k-points): 7 s on 4 vCPUs (AMD EPYC).", "Our DFT code, r²SCAN DFPT Γ-point phonons, permittivity and Born charges with their ground state (6 atoms, 200 k-points, 2,048-point k-mesh for the density and further k-points of its own for the field's response): 2.1 min on 16 vCPUs (AMD EPYC).", "pydefect, finite-size charge corrections, 11 runs: 2 s each on 4 vCPUs (Intel Xeon), summing to 22 s.", "Its runs, timed or not, include those on the perfect crystal, and the semilocal search for the defect's structures."]}}